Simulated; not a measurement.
{"formula": "In(SeH)Se", "space_group": "Cc", "property": "refractive index and optical absorption", "method": {"name": "r²SCAN+rVV10 by independent particles, moved to HSE06's gap, without excitons, local fields, phonons or spin–orbit coupling", "program": "dft", "known_error": "In our tests on 54 crystals with direct gaps over 1.2 eV, it missed the refractive index measured below the gap by 3% on average, while Abbe numbers were about a quarter too high, and absorption near the edge was often only half the measured."}, "notes": ["Local fields would lower the index and the absorption most for light polarised perpendicular to its layers. In our tests on four layered semiconductors, that index less the one within the layers was 0.2 to 0.6 too high, so a large birefringence may be half the real one, and a small one many times too small or of the wrong sign.", "The onsets share the error of HSE06's gap. In our tests on 150 semiconductors to which it gave 1 to 4 eV, HSE06 missed the measured gap by 0.3 eV on average, and was up to about 1 eV too narrow in ionic ones."], "caution": "Some of these results are doubtful; see the notes after them.", "values": {"refractive_index_at_long_wavelengths": 2.38, "electronic_permittivity": 5.69, "refractive_index_at_589_nm": 2.58, "refractive_index_at_589_nm_by_polarisation": {"along c": 2.52, "along b": 2.55, "perpendicular to the bc plane": 2.67}, "birefringence_at_long_wavelengths": 0.102, "birefringence_at_589_nm": 0.154, "abbe_number": null, "onset_of_direct_absorption_at_1_per_μm_eV": 2.23, "onset_above_band_gap_eV": 0.67, "onset_of_direct_absorption_at_10_per_μm_eV": 3.27, "direct_absorption_at_589_nm_per_μm": 0.86, "efficiency_of_an_ideal_solar_cell_0.5_μm_thick_by_direct_absorption_percent": 16.5}, "structure": {"cell": {"a": 13.961, "b": 4.061, "c": 6.965, "beta": 99.6}, "sites": [["In", "4a", 0, 0.2437, 0], ["H", "4a", 0.1857, 0.4381, 0.2338], ["Se", "4a", 0.1831, 0.2075, 0.068], ["Se", "4a", 0.4111, 0.246, 0.8046]], "relaxed_in": "r²SCAN+rVV10", "starting_structure": "a calculated one from the Alexandria database"}, "ground_state": {"method": "r²SCAN+rVV10", "program": "dft", "energy_above_hull_meV_per_atom": 6, "magnetic_order": "none"}, "notes_on_the_results": {"notes": ["Every transition is moved up by 0.54 eV, which makes the least direct gap 1.60 eV, as in HSE06. The band gap in HSE06 is 1.57 eV, and without phonons nothing is absorbed between the two.", "The transition across r²SCAN+rVV10's least direct gap, at Γ, is weak: its Kane energy 2|p|²/m is 0.37 eV, as a mean over polarisations. The first transition at that point whose mean Kane energy is 1 eV or more lies 0.79 eV higher.", "Direct absorption that is under 1 per μm, but can still matter in a thick piece, begins at the least direct gap of 1.60 eV.", "Some polarisation reaches 1 per μm at 2.00 eV, and at 2.41 eV all of them do, a spread of 0.41 eV. The first polarisation lies along b and the last nearly perpendicular to the ab plane, 90° apart.", "Up to 9 eV, the mean ε₂, smoothed by 0.1 eV, has a peak of 10 at 5.9 eV.", "Light of 589 nm lies above the direct gap, so the index there is the real part of a complex one, which we haven't tested and which can change fast with the wavelength. The mean index rises by 0.1485 from 656 to 486 nm, for an Abbe number of 10.6, which doesn't count, since the crystal absorbs at or near those wavelengths.", "Sunlight (AM1.5G) offers 26.6 mA/cm² above the band gap of 1.57 eV, of which a film 500 nm thick on a mirror, with no reflection at its front, absorbs 14.3. With only the radiative loss of a perfect absorber with that gap, a film's efficiency would be 16.5%.", "The remaining notes are on the crystal's structure and ground state.", "At its size, the gap in r²SCAN+rVV10 is typically 20 to 40% too narrow, by our tests, and can be under half the real one."]}, "run_times": {"this_property": ["HSE06 single point with band energies (8 atoms, 80 k-points, bands at 1 k-point): 29 s on 16 vCPUs (Intel Xeon).", "r²SCAN+rVV10 single point with independent-particle optics (8 atoms, 80 k-points, 83 bands, k·p interpolation between the k-points): 63 s on 4 vCPUs (Intel Xeon).", "r²SCAN+rVV10 single point with independent-particle optics (8 atoms, 80 k-points, 1 k-point for the optics, 13 empty bands): 42 s on 4 vCPUs (Intel Xeon).", "Together these used 15 vCPU-minutes."]}}